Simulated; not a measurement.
{"material": "amorphous SiO₂/largely crystalline HfO₂ with an oxide layer of 75% Be and 25% In", "family": "dipole layers between amorphous silica and largely crystalline hafnia", "design": {"dopant": "In", "codopant": "Be", "share": 75}, "added_cations_1e14_per_cm2": {"Be": 5.44, "In": 1.81}, "method": "Learned potentials made this structure. NEP89 quenched the two films, and PET-MAD relaxed them, and then, with every mass set to 25 u, melted the middle of the stack at 5000 K, held it at 3200 K for 4.5 ps, cooled it to 1400 K in 9 ps and then to 100 K, and relaxed it. r²SCAN at 500 eV (PAW, Γ point, dipole correction) then relaxed it for up to 12 steps, towards 0.12 eV/Å. Atoms tagged 0 stayed where the potentials put them, and those tagged 2 moved as one body. The undoped stacks' and crystalline oxides' values were calculated beforehand in the DFT code, with the same PAW files. A threshold shift is the vacuum step of a blank, which is the same stack with a layer of HfO₂, less this stack's.", "check_against_measurements": "This method missed its check: for six elements, differences between mean shifts were 0.32 V off, where 0.25 was allowed and predicting no change gives 0.44. That supports a large change's direction, and not its size. The other quantities are unchecked. No measured shift was compared for Be. No measured shift was compared for In.", "limits": "There is no silicon channel, gate metal or fixed charge, and the layer was put at the interface by hand. The potentials have no explicit long-range electrostatics. PET-MAD's energies favour large dipoles more than r²SCAN's do, so it probably exaggerates differences between layers. The slab's free faces can set its gap. The melt's height is fixed by an assumed volume for each oxide, which the added thickness mostly repeats.", "note": "This is one small glass. Its step scatters from glass to glass by 0.6 to 1.2 V, depending on the layer, so only the mean of many is a prediction. A state's shares are as the DFT code divides it among the atoms, and another division would give other shares.", "zero_of_the_shifts": "The blank only adds HfO₂ to HfO₂, which should shift nothing, yet its vacuum step lies 0.26 ± 0.05 V from that of the stack with no layer, for an unknown cause. So the zero of these shifts is unsure by about that much, and those from the blank were mostly more negative than the measured ones.", "threshold_shift_of_all_cells_V": {"mean": 0.143, "standard_error": 0.076, "cells": 128, "mean_from_the_stack_with_no_layer": 0.407}, "r2SCAN": {"vacuum_step_hafnia_less_silica_eV": -1.329, "slab_gap_eV": 3.319, "highest_filled_state_shares": {"O": 0.96, "Si": 0.0, "Hf": 0.04, "Be": 0.0, "In": 0.0}, "lowest_empty_state_shares": {"O": 0.5, "Si": 0.0, "Hf": 0.12, "Be": 0.01, "In": 0.37}, "threshold_shift_V": -0.086, "largest_force_left_eV_per_angstrom": 0.088, "dopants": {"Be": {"effective_coordination_number": 3.32, "oxygen_bond_angstrom": 1.6, "share_of_its_oxygens_on_Si": 0.53, "share_of_its_oxygens_on_Hf": 0.6}, "In": {"effective_coordination_number": 4.82, "oxygen_bond_angstrom": 2.164, "share_of_its_oxygens_on_Si": 0.36, "share_of_its_oxygens_on_Hf": 0.82}}, "Si_O_Si_bridges": 40, "oxygens_on_one_Si": 16, "O_O_bonds": 0}, "structure_from_the_learned_potentials": {"cell_angstrom": [10.5, 10.5, 28.0], "elements": "O O O O O Si Si O Si Si Si O Si Si O O O Si O Si Si O O Si Si Si O O O O O Si O O O O O O O O Si O O O Si O O O O O O O O Si O O O Si Si O Si Si Si O Si O Si O O O O O Hf O O O Hf O Hf O O O O O O O Hf O O O Hf Hf O O O O Hf O O O O O O Hf Hf O Hf O Hf O O Hf O O Hf Hf O O Hf O Hf O Hf O Hf O Hf O O Hf O Hf O O Hf O O O O O O O Hf Hf Be O Be O Be Be In O O In O O O Be O O Be", "tags": "10101100000011110010110100110001001100111010000101011100101101001011011021122222121211221221222121211111111222211122211221121112221212122121121111111111111111111", "positions_angstrom": [[2.448, 2.976, 10.088], [6.463, 9.793, 5.324], [1.909, 8.672, 14.792], [7.145, 3.904, 5.704], [3.578, 1.42, 13.96], [9.334, 0.871, 9.099], [5.062, 9.721, 6.162], [4.737, 3.018, 6.248], [2.286, 0.317, 6.241], [1.471, 7.931, 7.51], [6.609, 5.971, 8.597], [3.157, 4.156, 7.978], [8.118, 7.504, 13.237], [2.824, 1.222, 12.524], [1.498, 7.952, 9.195], [4.876, 3.815, 10.52], [5.326, 6.929, 8.222], [5.747, 4.28, 6.439], [1.404, 2.057, 12.586], [3.699, 2.698, 7.437], [1.784, 7.024, 10.524], [8.906, 1.582, 12.539], [3.79, 0.089, 5.605], [6.048, 4.654, 11.231], [8.681, 3.822, 6.272], [6.807, 9.943, 8.591], [6.87, 7.173, 14.291], [5.064, 9.235, 12.316], [4.597, 8.189, 6.052], [6.177, 4.528, 7.99], [0.676, 4.201, 8.616], [4.014, 2.515, 10.142], [8.748, 3.639, 7.892], [8.982, 10.395, 5.384], [9.481, 2.601, 19.019], [6.697, 5.719, 10.189], [1.889, 9.407, 6.953], [8.011, 6.479, 7.876], [9.724, 2.289, 9.821], [7.702, 0.773, 8.976], [2.139, 4.293, 9.204], [4.516, 2.015, 8.656], [9.334, 4.836, 10.316], [9.978, 0.842, 7.6], [9.97, 1.032, 5.985], [5.452, 10.163, 7.701], [8.366, 7.775, 5.561], [3.937, 1.476, 11.369], [2.732, 6.909, 7.258], [2.928, 7.386, 11.688], [0.962, 0.732, 5.377], [2.266, 10.196, 12.336], [7.061, 3.502, 11.791], [1.757, 4.239, 16.212], [9.45, 2.54, 5.625], [2.49, 1.681, 7.115], [8.502, 6.189, 12.355], [7.912, 9.303, 5.902], [6.452, 9.645, 11.64], [6.443, 9.298, 10.027], [9.066, 6.73, 6.616], [9.862, 5.538, 11.706], [4.341, 6.862, 6.912], [4.889, 5.607, 6.008], [7.363, 2.066, 12.466], [9.337, 5.275, 5.934], [9.718, 3.773, 9.18], [9.986, 10.279, 10.098], [0.046, 7.358, 6.946], [2.424, 5.619, 10.03], [4.402, 9.645, 15.126], [7.828, 9.237, 7.536], [9.515, 9.411, 21.136], [2.194, 3.454, 14.902], [0.726, 0.74, 18.354], [0.128, 0.662, 20.857], [6.847, 7.661, 22.228], [5.695, 2.411, 22.667], [4.256, 2.409, 21.147], [2.887, 9.403, 22.609], [1.889, 3.302, 17.626], [0.443, 5.912, 22.673], [1.01, 8.369, 17.133], [5.696, 5.915, 22.667], [0.108, 4.49, 12.641], [9.618, 0.236, 16.364], [6.848, 4.162, 22.233], [2.886, 5.906, 22.621], [4.093, 5.776, 18.962], [0.129, 4.16, 20.86], [9.512, 2.412, 21.139], [10.04, 7.545, 18.288], [2.85, 0.66, 20.662], [5.376, 4.159, 20.851], [2.887, 2.402, 22.626], [7.32, 2.003, 17.887], [9.514, 5.912, 21.136], [5.172, 7.614, 16.74], [0.444, 2.409, 22.676], [0.303, 4.872, 16.155], [10.095, 2.777, 14.643], [6.792, 9.818, 17.707], [8.841, 7.992, 16.659], [8.918, 1.068, 14.627], [8.158, 4.041, 18.482], [2.751, 1.045, 16.211], [10.46, 8.919, 15.353], [5.377, 7.658, 20.841], [4.258, 5.908, 21.146], [2.853, 7.647, 20.661], [8.134, 2.415, 22.605], [4.856, 5.739, 17.059], [6.254, 4.422, 17.687], [1.014, 6.259, 18.866], [1.596, 7.657, 22.246], [1.594, 4.156, 22.252], [8.103, 4.161, 20.648], [7.512, 10.092, 14.896], [6.503, 3.25, 15.873], [8.103, 0.666, 20.648], [6.844, 0.662, 22.23], [8.991, 5.812, 18.806], [3.473, 8.797, 13.42], [8.134, 9.412, 22.597], [2.294, 4.923, 18.84], [4.249, 2.215, 18.986], [9.255, 0.673, 18.286], [2.851, 4.149, 20.668], [0.444, 9.409, 22.674], [4.26, 9.408, 21.139], [7.131, 2.322, 14.12], [1.596, 0.657, 22.248], [4.145, 6.942, 13.87], [0.131, 7.662, 20.852], [5.667, 0.892, 18.101], [5.696, 9.411, 22.66], [8.135, 5.915, 22.6], [3.845, 10.127, 18.172], [8.105, 7.659, 20.645], [9.484, 9.324, 19.048], [5.285, 1.605, 16.227], [5.374, 0.661, 20.845], [2.534, 1.264, 18.22], [6.982, 8.663, 16.08], [5.571, 6.159, 14.019], [9.459, 7.825, 14.072], [2.602, 2.021, 15.037], [0.363, 6.774, 11.268], [4.008, 6.435, 12.41], [4.209, 0.689, 15.342], [3.09, 8.838, 16.63], [8.392, 3.817, 16.35], [10.322, 10.373, 13.89], [0.126, 0.402, 11.889], [6.599, 0.781, 11.852], [5.536, 4.9, 15.219], [2.864, 5.369, 16.724], [0.511, 3.228, 13.381], [7.682, 8.768, 12.277], [5.338, 5.541, 12.404], [9.748, 3.915, 15.613]]}, "structure_after_r2SCAN": {"cell_angstrom": [10.5, 10.5, 28.0], "elements": "O O O O O Si Si O Si Si Si O Si Si O O O Si O Si Si O O Si Si Si O O O O O Si O O O O O O O O Si O O O Si O O O O O O O O Si O O O Si Si O Si Si Si O Si O Si O O O O O Hf O O O Hf O Hf O O O O O O O Hf O O O Hf Hf O O O O Hf O O O O O O Hf Hf O Hf O Hf O O Hf O O Hf Hf O O Hf O Hf O Hf O Hf O Hf O O Hf O Hf O O Hf O O O O O O O Hf Hf Be O Be O Be Be In O O In O O O Be O O Be", "tags": "10101100000011110010110100110001001100111010000101011100101101001011011021122222121211221221222121211111111222211122211221121112221212122121121111111111111111111", "positions_angstrom": [[2.434, 2.973, 10.071], [6.463, 9.793, 5.324], [1.877, 8.722, 14.711], [7.145, 3.904, 5.704], [3.524, 1.448, 13.852], [9.304, 0.864, 9.072], [5.062, 9.721, 6.162], [4.737, 3.018, 6.248], [2.286, 0.317, 6.241], [1.471, 7.931, 7.51], [6.609, 5.971, 8.597], [3.157, 4.156, 7.978], [8.113, 7.504, 13.174], [2.792, 1.22, 12.413], [1.493, 7.972, 9.182], [4.808, 3.874, 10.489], [5.326, 6.929, 8.222], [5.747, 4.28, 6.439], [1.371, 2.045, 12.489], [3.699, 2.698, 7.437], [1.756, 7.035, 10.501], [8.845, 1.601, 12.401], [3.79, 0.089, 5.605], [6.007, 4.682, 11.186], [8.681, 3.822, 6.272], [6.807, 9.943, 8.591], [6.851, 7.212, 14.217], [5.06, 9.223, 12.278], [4.597, 8.189, 6.052], [6.177, 4.528, 7.99], [0.676, 4.201, 8.616], [4.005, 2.536, 10.118], [8.748, 3.639, 7.892], [8.982, 10.395, 5.384], [9.233, 2.843, 18.779], [6.699, 5.743, 10.18], [1.889, 9.407, 6.953], [8.011, 6.479, 7.876], [9.737, 2.267, 9.801], [7.672, 0.797, 8.951], [2.136, 4.298, 9.198], [4.516, 2.015, 8.656], [9.324, 4.814, 10.308], [9.978, 0.842, 7.6], [9.97, 1.032, 5.985], [5.452, 10.163, 7.701], [8.366, 7.775, 5.561], [3.95, 1.469, 11.311], [2.732, 6.909, 7.258], [2.894, 7.403, 11.658], [0.962, 0.732, 5.377], [2.254, 10.192, 12.22], [7.008, 3.503, 11.685], [1.596, 4.319, 15.905], [9.45, 2.54, 5.625], [2.49, 1.681, 7.115], [8.491, 6.157, 12.339], [7.912, 9.303, 5.902], [6.444, 9.631, 11.6], [6.44, 9.268, 9.998], [9.066, 6.73, 6.616], [9.864, 5.539, 11.68], [4.341, 6.862, 6.912], [4.889, 5.607, 6.008], [7.299, 2.072, 12.359], [9.337, 5.275, 5.934], [9.723, 3.76, 9.174], [9.922, 10.233, 10.04], [0.046, 7.358, 6.946], [2.401, 5.629, 10.017], [4.388, 9.719, 15.048], [7.828, 9.237, 7.536], [9.178, 9.663, 20.869], [1.983, 3.435, 14.621], [0.535, 0.993, 18.181], [-0.209, 0.913, 20.59], [6.51, 7.912, 21.96], [5.358, 2.662, 22.4], [3.919, 2.661, 20.88], [2.55, 9.654, 22.342], [1.67, 3.391, 17.309], [0.106, 6.163, 22.405], [0.928, 8.581, 17.058], [5.359, 6.166, 22.4], [0.174, 4.528, 12.596], [9.526, 0.337, 16.196], [6.51, 4.413, 21.965], [2.549, 6.157, 22.353], [3.831, 5.979, 18.687], [-0.208, 4.411, 20.593], [9.175, 2.663, 20.872], [9.917, 7.785, 18.156], [2.513, 0.911, 20.394], [5.038, 4.411, 20.584], [2.55, 2.653, 22.358], [7.142, 2.195, 17.567], [9.177, 6.163, 20.868], [5.082, 7.722, 16.624], [0.106, 2.66, 22.409], [0.188, 5.039, 15.818], [9.968, 2.851, 14.53], [6.63, 10.021, 17.52], [8.748, 8.164, 16.512], [8.859, 1.136, 14.474], [7.986, 4.323, 18.228], [2.569, 1.025, 16.032], [10.411, 9.004, 15.222], [5.04, 7.909, 20.574], [3.921, 6.159, 20.879], [2.516, 7.899, 20.394], [7.797, 2.666, 22.337], [4.7, 5.851, 16.834], [6.083, 4.586, 17.538], [0.829, 6.374, 18.629], [1.258, 7.908, 21.979], [1.257, 4.408, 21.985], [7.766, 4.413, 20.38], [7.427, 10.168, 14.723], [6.388, 3.303, 15.735], [7.766, 0.917, 20.38], [6.507, 0.913, 21.963], [8.8, 6.076, 18.629], [3.447, 8.826, 13.357], [7.797, 9.663, 22.33], [2.09, 5.041, 18.514], [3.99, 2.477, 18.74], [9.095, 0.901, 18.051], [2.514, 4.4, 20.401], [0.107, 9.66, 22.407], [3.923, 9.659, 20.871], [7.052, 2.354, 14.007], [1.259, 0.909, 21.981], [4.122, 6.983, 13.83], [-0.206, 7.913, 20.585], [5.524, 1.058, 18.024], [5.358, 9.663, 22.393], [7.798, 6.166, 22.332], [3.724, 10.28, 18.122], [7.768, 7.91, 20.378], [9.252, 9.576, 18.817], [5.081, 1.717, 16.124], [5.036, 0.913, 20.578], [2.357, 1.41, 18.022], [6.855, 8.801, 15.934], [5.554, 6.196, 13.933], [9.469, 7.85, 13.968], [2.449, 1.999, 14.856], [0.327, 6.796, 11.224], [3.979, 6.47, 12.375], [4.139, 0.754, 15.219], [3.028, 8.975, 16.555], [8.246, 4.061, 16.135], [10.288, 10.434, 13.773], [0.095, 0.434, 11.783], [6.553, 0.769, 11.773], [5.448, 4.953, 15.062], [2.748, 5.397, 16.395], [0.595, 3.282, 13.378], [7.685, 8.754, 12.201], [5.308, 5.584, 12.35], [9.589, 4.073, 15.379]]}, "run_times": ["melt and quench of 2 cells with the learned potential PET-MAD, 64 runs (161 atoms): 4,097 to 6,039 s each on 4 vCPUs (AMD EPYC).", "r²SCAN relaxation, 128 runs (161 atoms): 120 to 942 s each on 16 vCPUs (AMD EPYC, Intel Xeon).", "HSE06 single point, 4 runs (161 atoms): 430 to 622 s each on 16 vCPUs (AMD EPYC)."]}